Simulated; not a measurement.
{"formula": "CsGdSiS4", "space_group": "P2_12_12_1", "property": "lattice thermal conductivity", "of": {"temperature_K": 600}, "method": {"name": "the phonons' Boltzmann equation with three-phonon, four-phonon and isotope scattering but none by spins, and wave-like tunnelling between branches, on forces from r²SCAN+rVV10", "program": "The DFT code, phono3py 4.13 and FourPhonon 1.3, with our own scripts for the force constants", "known_error": "In our test of r²SCAN near 300 K on 7 crystals with such strongly damped phonons, it was typically a factor of 1.4 from the measured value, and mostly too low. None of those was a metal or a magnet, or held hydrogen."}, "notes": ["The conductivity is a mean over directions, for the perfect lattice as it is at 0 K, whether or not that survives to this temperature.", "The force constants were fitted to the forces in 70 randomly displaced supercells, with Born charges found by perturbation theory with PBEsol, on the crystal as relaxed in that.", "The forces are those of the antiferromagnetic state that was calculated, at 0 K. Heat that the spins carry is left out, and so is their scattering of phonons. That scattering would lower the lattice's part, above all where the spins are disordered. In our test at 300 K, MnF₂, MnO and MnTe, and NiO and Fe₂O₃ with a U, came out at 0.7 to 1.4 times their measured conductivities, but Cr₂O₃ at 3.4 times.", "The strongest bonds set the cubic forces' share, which says little of a loosely held atom.", "The carriers' medians are weighted by the heat that each mode carries, and that of the free path needn't be the product of the other two. These medians follow whichever modes still carry the heat, so more scattering can raise them.", "The carriers' speed along a direction is only its part that way, and the figures that name no direction are of the mean.", "Branches are counted from the lowest at each wavevector.", "The phonons' mesh has 189 wavevectors, and a listed mode's share of the heat is that of all its equivalent wavevectors together. The modes nearest Γ also stand for the longer waves that the mesh misses, so their shares, and those of the lowest frequencies, depend on the mesh. The four-phonon rates are sampled at random, so the lifetime and share of a mode that is scattered mostly that way can be far off.", "Tunnelling between branches is in the conductivity, and is left out of the shares of the heat and of the medians.", "An element's sites are numbered in the order in which the structure lists them.", "The heat capacity and the diffusivity too are the vibrations' alone.", "Wavevectors q are in the reciprocal axes of the conventional cell.", "The remaining notes are on the crystal's structure and ground state.", "The gap in r²SCAN+rVV10 is typically 20 to 30% too narrow, by our tests.", "r²SCAN+rVV10 can choose the wrong magnetic order, or give one to a crystal that really has none."], "caution": "Some of these results are doubtful; see the notes after them.", "values": {"conductivity_W_per_m_K": 0.56, "conductivity_by_axis_W_per_m_K": {"a": 0.57, "b": 0.81, "c": 0.32}, "isotopically_pure_conductivity_W_per_m_K": 0.57, "conductivity_in_100_nm_grains_W_per_m_K": 0.51, "conductivity_by_axis_within_one_100_nm_grain_W_per_m_K": {"a": 0.52, "b": 0.74, "c": 0.28}, "frequency_below_which_heat_is_carried_in_100_nm_grains_cm-1": {"50%": 41, "90%": 157}, "percent_of_heat_by_the_lowest_three_branches_in_100_nm_grains": 32, "lattice_thermal_diffusivity_mm2_per_s": 0.38, "isochoric_heat_capacity_MJ_per_m3_K": 1.5, "heat_carriers": {"median_free_path_nm": 6.4, "median_speed_km_per_s": 1.6, "median_lifetime_ps": 4.1, "percent_of_heat_capacity_that_carries_half_the_heat": 1.2}, "heat_carriers_along_the_best_direction": {"median_speed_km_per_s": 1.2, "median_lifetime_ps": 3.8, "percent_of_heat_capacity_that_carries_half_the_heat": 1.0}, "heat_carriers_along_the_worst_direction": {"median_speed_km_per_s": 1.3, "median_lifetime_ps": 6.9, "percent_of_heat_capacity_that_carries_half_the_heat": 0.18}, "frequency_below_which_heat_is_carried_cm-1": {"50%": 36, "90%": 138}, "percent_of_heat_by_frequency_cm-1": {"0 to 50": 67, "50 to 100": 20, "100 to 150": 3, "150 to 200": 3, "200 to 250": 1, "250 to 300": 2, "over 300": 3}, "percent_of_heat_by_branch": {"1": 14, "2": 16, "3": 6, "4": 10, "5": 12, "6": 6, "7 to 84": 37}, "modes_that_carry_the_most_heat": [{"branch": 4, "at": "q = (0, 1/7, 0)", "equivalent_wavevectors": 2, "frequency_cm-1": 29, "speed_km_per_s": 3.4, "lifetime_ps": 11, "percent_of_heat": 3.9}, {"branch": 5, "at": "q = (1/9, 1/7, 1/3)", "equivalent_wavevectors": 8, "frequency_cm-1": 36, "speed_km_per_s": 2.5, "lifetime_ps": 5.4, "percent_of_heat": 2.8}, {"branch": 1, "at": "q = (0, 1/7, 0)", "equivalent_wavevectors": 2, "frequency_cm-1": 13, "speed_km_per_s": 2.0, "lifetime_ps": 22, "percent_of_heat": 2.5}, {"branch": 2, "at": "q = (0, 0, 1/3)", "equivalent_wavevectors": 2, "frequency_cm-1": 11, "speed_km_per_s": 1.6, "lifetime_ps": 31, "percent_of_heat": 2.2}, {"branch": 2, "at": "q = (1/9, 1/7, 1/3)", "equivalent_wavevectors": 8, "frequency_cm-1": 23, "speed_km_per_s": 1.9, "lifetime_ps": 7.0, "percent_of_heat": 2.1}, {"branch": 2, "at": "q = (1/9, 0, 0)", "equivalent_wavevectors": 2, "frequency_cm-1": 12, "speed_km_per_s": 2.0, "lifetime_ps": 23, "percent_of_heat": 2.0}, {"branch": 3, "at": "q = (1/9, 0, 0)", "equivalent_wavevectors": 2, "frequency_cm-1": 20, "speed_km_per_s": 2.8, "lifetime_ps": 11, "percent_of_heat": 1.9}, {"branch": 1, "at": "q = (1/9, 0, 1/3)", "equivalent_wavevectors": 4, "frequency_cm-1": 16, "speed_km_per_s": 1.8, "lifetime_ps": 12, "percent_of_heat": 1.7}], "heat_capacity_weighted_anharmonic_linewidth_percent_of_frequency": 4.5, "cubic_forces_at_classical_thermal_displacements_percent_of_harmonic": 25, "four_phonon_percent_of_heat_carrying_phonons_scattering": 16, "tunnelling_percent_of_conductivity": 25}, "structure": {"cell": {"a": 6.348, "b": 6.689, "c": 17.59}, "sites": [["Cs", "4a", -0.0025, 0.01, 0.032], ["Gd", "4a", 0.2076, 0.5178, 0.7279], ["Si", "4a", 0.2106, 0.0193, 0.3343], ["S", "4a", 0.0531, 0.515, 0.0939], ["S", "4a", 0.0682, 0.748, 0.8553], ["S", "4a", 0.1052, 0.2457, 0.8465], ["S", "4a", 0.1134, 0.0696, 0.2205]], "relaxed_in": "r²SCAN+rVV10", "starting_structure": "a measured one from the Crystallography Open Database"}, "ground_state": {"method": "r²SCAN+rVV10", "program": "dft", "energy_above_hull_meV_per_atom": 0, "magnetic_order": "antiferromagnetic", "kind_of_order_is_decided_in_this_method": false}, "notes_on_the_results": {"notes": ["The conductivity would be 21% higher without four-phonon scattering, and 1% lower in the relaxation-time approximation.", "Our own correction for the longest sound waves, which phono3py's mesh samples poorly, gives 10% of the conductivity.", "The grains' walls are taken to scatter every phonon. The conductivity in grains includes 0.14 W/(m K) of tunnelling, which was calculated again with the walls' scattering added to the modes' widths. The values by axis within one grain include tunnelling.", "Tunnelling isn't calculated again for the mean values without four-phonon scattering and with one isotope of each element, but is held at 0.14 W/(m K).", "By the fitted force constants, the lowest optical mode at Γ is 21 cm⁻¹, moving the atoms mostly along a, with 52% of its kinetic energy on Gd and 39% on S (10% on S4); and the lowest mode of the waves that double the cell, at q = (0, 0, 1/2), is 13 cm⁻¹, moving the atoms mostly along a, with 38% of its kinetic energy on Gd, 31% on S and 24% on Cs. Under 40 cm⁻¹ the fit can be off by tens of cm⁻¹, and can hide a weak instability. A mode can be low because its atoms are heavy, so these shares needn't show which atom is held most loosely.", "At 600 K its phonons are strongly damped. Heat then also shifts their frequencies, which is left out, and can change the value by a third or more.", "A separate calculation of its harmonic spectrum, by frozen waves, found no imaginary mode at its own wavevectors.", "The remaining notes are on the crystal's structure and ground state.", "Learned potentials relaxed some other structures of this formula and put them higher, and DFT didn't calculate them, so one may still be lower.", "The magnetic order is undecided, since the lowest states are too close to rank with confidence.", "The gap depends on the order: in r²SCAN+rVV10 and on the same k-points, another state, with a net moment of 3.5 μB per formula unit, has a gap that is 0.07 eV narrower."]}, "run_times": {"this_property": ["Drawing of randomly displaced supercells: 3 s on 4 vCPUs (AMD EPYC).", "r²SCAN+rVV10 single point, 74 runs (spin-polarised): from 30 s (84 atoms, 3 k-points) to 3.0 min (140 atoms, 8 k-points) on 16 vCPUs, summing to 90 min.", "PBEsol single point (28 atoms, 12 k-points, spin-polarised): 38 s on 4 vCPUs (AMD EPYC).", "PBEsol single point (28 atoms, 60 k-points, spin-polarised): 41 s on 16 vCPUs (AMD EPYC).", "PBEsol relaxation (28 atoms, 12 k-points, spin-polarised, 6 steps): 29 s on 16 vCPUs (AMD EPYC).", "PBEsol single point with band energies, 3 runs (28 atoms, 60 k-points, spin-polarised): from 51 s (bands at 10 k-points) to 76 s (bands at 46 k-points) on 16 vCPUs (AMD EPYC), summing to 3.1 min.", "PBEsol DFPT permittivity and Born charges with their ground state (28 atoms, 24 k-points, further k-points of its own for the field's response, spin-polarised): 4.5 min on 16 vCPUs (AMD EPYC).", "phono3py and FourPhonon, phonon Boltzmann transport with three-phonon scattering and randomly sampled four-phonon processes, after a fit of force constants to given forces (28 atoms, 189 three-phonon q-points): 7.2 min on 16 vCPUs (Intel Xeon).", "Together these used 28 vCPU-hours."]}}